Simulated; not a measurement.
{"formula": "Zr2Ti4Zn3N3", "space_group": "C2/c", "property": "plasma frequency and Fermi velocity", "method": {"name": "r²SCAN", "program": "The DFT code and BoltzTraP2 26.3.1", "known_error": "In our tests on 28 metals, its plasma frequencies missed the measured ones by 13% in the median and were mostly too high, most of all in the magnets Fe and FeSn, at 1.7 and 2.6 times the measured."}, "notes": ["BoltzTraP2 interpolated the bands from 1469 irreducible k-points. The sums over the Fermi surface are at 300 K, without spin–orbit coupling. The plasma frequency is Drude's, unscreened. All electrons are taken to have one mean free path λ, which isn't calculated. Correlations that make electrons heavier are left out.", "These are the figures of the magnetic order that is given, and can change much with that order."], "caution": "The crystal's structure or ground state is in some doubt; see the notes after the results.", "structure": {"cell": {"a": 9.171, "b": 5.29, "c": 13.723, "beta": 102.97}, "sites": [["Zr", "8f", 0.044, 0.0817, 0.8876], ["Ti", "8f", 0.1094, 0.4097, 0.0792], ["Ti", "8f", 0.2269, 0.4196, 0.4209], ["Zn", "4e", 0, 0.4357, 0.25], ["Zn", "8f", 0.2402, 0.1559, 0.2507], ["N", "4c", 0.25, 0.25, 0], ["N", "8f", 0.0835, 0.2506, 0.5001]], "relaxed_in": "r²SCAN", "starting_structure": "a calculated one from the Open Quantum Materials Database"}, "values": {"plasma_frequency_eV": 2.26, "rms_fermi_velocity_1e5_m_per_s": 2.4, "resistivity_times_mean_free_path_1e-16_ohm_m2": 25.5, "lowest_plasma_frequency_eV": 1.85, "highest_plasma_frequency_eV": 2.57, "resistivity_times_mean_free_path_along_best_axis_1e-16_ohm_m2": 21.2, "resistivity_times_mean_free_path_along_worst_axis_1e-16_ohm_m2": 32.3, "spin_polarisation_of_current_percent": -1}, "ground_state": {"method": "r²SCAN", "program": "dft", "energy_above_hull_meV_per_atom": 0, "magnetic_order": "ferromagnetic", "kind_of_order_is_decided_in_this_method": false}, "notes_on_the_results": {"notes": ["The plasma frequency is 2.57 eV at 20° from a, 2.31 along b and 1.85 at 20° from the normal to the ab plane, with a root mean square of 2.26.", "The resistivity times λ is 21.2 × 10⁻¹⁶ Ω m² at 22° from [10−1], 25.4 along b and 32.3 along [101], with a harmonic mean of 25.5.", "The mean plasma frequency is 1.60 eV for the majority spin and 1.61 eV for the minority spin, which add in squares. In these sums the two spins have 0.28 and 0.18 states per eV and atom, with root-mean-square velocities of 2.18 and 2.71 × 10⁵ m/s. With one relaxation time, the current's spin polarisation is 1%, in favour of the minority spin.", "The remaining notes are on the crystal's structure and ground state.", "The magnetic order is undecided, since a rougher run with opposed spins, which are slight within the atomic spheres, ended near or below parallel spins and wasn't followed up. DFT often gives a metal weak moments that the real one lacks, so this one's may not be real."]}, "run_times": {"this_property": ["r²SCAN single point with band energies, 9 runs (24 atoms, 288 k-points, spin-polarised): from 57 s (bands at 70 k-points) to 2.7 min (bands at 490 k-points) on 16 vCPUs (AMD EPYC), summing to 19 min.", "BoltzTraP2, band interpolation and Boltzmann transport, 4 runs (24 atoms): from 4 s (15 bands, 70 irreducible k-points) to 14 s (17 bands, 1,469 irreducible k-points) on 4 vCPUs (AMD EPYC), summing to 27 s.", "Together these used 5.2 vCPU-hours."]}}